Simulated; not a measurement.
{"formula": "CaBi2PtO6", "space_group": "R3", "property": "dielectric response", "method": {"name": "r²SCAN perturbation theory, at 0 K", "program": "dft", "known_error": "In our tests of r²SCAN on salts of Pb or Bi, without spin–orbit coupling, the static permittivity was typically 17% from the measured one and up to 68% (12 crystals), and no electronic permittivity under 10 was compared with a measurement."}, "notes": ["r²SCAN can greatly overstate the polar distortion of a salt of Pb or Bi, and the frequencies and the static permittivity may then be well off.", "The indices and the reflectance, at normal incidence, hold well below the gap and above the vibrations, and the polarisability is by Clausius and Mossotti's relation. A single permittivity is a mean over directions, and the single index and the reflectance follow from the mean electronic permittivity. The principal indices are listed lowest first, and the birefringence is their spread.", "Tensors have x along a and y in the plane of a and b, and a Born tensor is that of the atom at its site's listed position, with a row for each direction of the field. An element's sites are numbered in the structure's order.", "The listed frequencies are harmonic, at Γ and transverse, with each degenerate set given once. Stability away from Γ wasn't calculated.", "The static permittivity is for a cell that keeps its shape, so it leaves out any part from a piezoelectric strain.", "The remaining notes are on the crystal's structure and ground state.", "In our tests on compounds of Rh, Ir, Pd, Pt or Au with oxygen or a halogen, the gap in r²SCAN was typically 30 to 50% narrower than HSE06's, which may itself be too wide.", "With spin–orbit coupling a gap in r²SCAN is usually too narrow, so it needn't be nearer the real one than the gap without."], "caution": "Some of these results are doubtful; see the notes after them.", "values": {"static_permittivity": 52.1, "electronic_permittivity": 6.2, "ionic_permittivity": 45.9, "refractive_index": 2.49, "principal_refractive_indices": [2.454, 2.507, 2.507], "birefringence": 0.053, "reflectance_below_the_gap": 0.182, "electronic_polarisability_Å3_per_formula_unit": 21.5, "static_permittivity_tensor": [[66.0, 0, 0], [0, 66.0, 0], [0, 0, 24.2]], "electronic_permittivity_tensor": [[6.29, 0, 0], [0, 6.29, 0], [0, 0, 6.02]], "born_charges_e": [{"site": "Ca", "mean": 2.76, "tensor": [[2.8, 0.28, 0], [-0.28, 2.8, 0], [0, 0, 2.67]]}, {"site": "Bi1", "mean": 4.4, "tensor": [[4.92, -0.59, 0], [0.59, 4.92, 0], [0, 0, 3.37]]}, {"site": "Bi2", "mean": 4.55, "tensor": [[4.28, 0.36, 0], [-0.36, 4.28, 0], [0, 0, 5.1]]}, {"site": "Pt", "mean": 2.49, "tensor": [[2.58, 0.24, 0], [-0.24, 2.58, 0], [0, 0, 2.31]]}, {"site": "O1", "mean": -2.34, "tensor": [[-2.42, -0.14, 0.45], [-0.17, -2.51, -0.88], [0.74, -0.74, -2.1]]}, {"site": "O2", "mean": -2.39, "tensor": [[-1.82, 0.35, -0.38], [0.59, -2.97, -0.4], [-0.37, -0.5, -2.38]]}], "infrared_active_frequencies_cm-1": [55, 106, 125, 127, 214, 232, 255, 260, 271, 275, 344, 354, 373, 449, 499, 527, 640, 660], "permittivity_that_each_adds": [31.9, 0.21, 3.98, 3.69, 0.78, 0.22, 1.13, 0.71, 0.04, 0.09, 1.35, 0.54, 0.04, 0.03, 0.64, 0.31, 0.17, 0.02], "other_optical_frequencies_cm-1": [], "highest_polar_longitudinal_frequency_cm-1": 666}, "structure": {"cell": {"a": 5.812, "c": 14.551}, "sites": [["Ca", "3a", 0, 0, 0], ["Bi", "3a", 0, 0, 0.2181], ["Bi", "3a", 0, 0, 0.7251], ["Pt", "3a", 0, 0, 0.5145], ["O", "9b", 0.0073, 0.412, 0.7774], ["O", "9b", 0.0473, 0.7636, 0.6014]], "relaxed_in": "r²SCAN", "starting_structure": "a calculated one from the Alexandria database"}, "ground_state": {"method": "r²SCAN", "program": "dft", "energy_above_hull_meV_per_atom": 60, "magnetic_order": "none"}, "notes_on_the_results": {"notes": ["Of the 45.9 that the ions add to the mean permittivity, 31.9 comes from the vibration at 55 cm⁻¹ (kinetic energy 70% Bi, 16% O and 14% Pt), 3.98 from that at 125 cm⁻¹ (45% Bi, 30% Pt and 21% O) and 3.69 from that at 127 cm⁻¹ (66% Bi, 20% Pt and 10% O). The polar vibrations' mean frequency, weighted by what each adds and taken over inverse squares, is 64 cm⁻¹.", "The lowest optical vibration's kinetic energy is 70% Bi, 16% O and 14% Pt, and the highest one's 99% O.", "The stiffness against its softest strain is too small, or too uncertain, to tell whether the structure is mechanically stable."]}, "run_times": {"this_property": ["r²SCAN DFPT Γ-point phonons, permittivity and Born charges with their ground state (10 atoms, 5×5×5 k-mesh, further k-points of its own for the field's response): 38 s on 16 vCPUs (Intel Xeon).", "r²SCAN DFPT Γ-point phonons with their ground state (10 atoms, 432 k-points): 1.7 min on 16 vCPUs (Intel Xeon).", "Together these used 37 vCPU-minutes."]}}